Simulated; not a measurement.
{"formula": "Sr4Ag3Bi8", "space_group": "P-4m2", "property": "plasma frequency and Fermi velocity", "method": {"name": "r²SCAN+rVV10", "program": "The DFT code and BoltzTraP2 26.3.1", "known_error": "In our tests on 28 metals, its plasma frequencies missed the measured ones by 13% in the median and were mostly too high, most of all in the magnets Fe and FeSn, at 1.7 and 2.6 times the measured."}, "notes": ["BoltzTraP2 interpolated the bands from 15580 irreducible k-points. The sums over the Fermi surface are at 300 K, without spin–orbit coupling. The plasma frequency is Drude's, unscreened. All electrons are taken to have one mean free path λ, which isn't calculated. Correlations that make electrons heavier are left out."], "structure": {"cell": {"a": 4.699, "c": 20.62}, "sites": [["Sr", "2g", 0, 0.5, 0.1237], ["Sr", "2g", 0, 0.5, 0.6138], ["Ag", "1a", 0, 0, 0], ["Ag", "1b", 0.5, 0.5, 0], ["Ag", "1c", 0.5, 0.5, 0.5], ["Bi", "2e", 0, 0, 0.2556], ["Bi", "2f", 0.5, 0.5, 0.2551], ["Bi", "2g", 0, 0.5, 0.4243], ["Bi", "2g", 0, 0.5, 0.9151]], "relaxed_in": "r²SCAN+rVV10", "starting_structure": "a calculated one from the Alexandria database"}, "values": {"plasma_frequency_eV": 4.05, "rms_fermi_velocity_1e5_m_per_s": 5.53, "resistivity_times_mean_free_path_1e-16_ohm_m2": 19.1, "lowest_plasma_frequency_eV": 2.08, "highest_plasma_frequency_eV": 4.74, "resistivity_times_mean_free_path_along_best_axis_1e-16_ohm_m2": 14.7, "resistivity_times_mean_free_path_along_worst_axis_1e-16_ohm_m2": 48.7}, "ground_state": {"method": "r²SCAN+rVV10", "program": "dft", "energy_above_hull_meV_per_atom": 103, "magnetic_order": "none"}, "notes_on_the_results": {"notes": ["The plasma frequency is 4.74 eV in the ab plane and 2.08 along c, with a root mean square of 4.05. On their own k-mesh, these sums have 0.62 states per eV and atom at the Fermi level.", "The resistivity times λ is 14.7 × 10⁻¹⁶ Ω m² in the ab plane and 48.7 along c, with a harmonic mean of 19.1."]}, "run_times": {"this_property": ["r²SCAN+rVV10 single point with band energies, 36 runs (15 atoms, 98 k-points): from 36 s (bands at 30 k-points) to 5.1 min (bands at 1,039 k-points) on 16 vCPUs, summing to 1.7 h.", "BoltzTraP2, band interpolation and Boltzmann transport, 6 runs (15 atoms): from 4 s (10 bands, 30 irreducible k-points) to 41 s (12 bands, 2,100 irreducible k-points) on 4 vCPUs (AMD EPYC), summing to 69 s.", "BoltzTraP2, band interpolation and Boltzmann transport, 2 runs (15 atoms, 12 bands): 2.8 min (5,865 irreducible k-points) and 23 min (15,580 irreducible k-points) on 32 vCPUs.", "Together these used 41 vCPU-hours."]}}